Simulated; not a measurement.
{"formula": "Y6BiTe5", "space_group": "C2/m", "property": "electric field gradients and quadrupole couplings", "method": {"name": "r²SCAN+rVV10", "program": "dft", "known_error": "In our tests on 74 crystals, 83 quadrupole couplings of various elements lay typically 10% from the measured ones, and within 25% four times in five, though small ones can be far off."}, "notes": ["The gradients are for atoms at rest. Vzz is the tensor's principal value of largest size. A coupling is the size of eQVzz/h, for the isotope's tabulated quadrupole moment Q (Stone, IAEA, INDC(NDS)-0833, 2021, and for Bi arXiv:2503.19488). A site's number counts its element's sites in the structure's order. The gradients are calculated with harder PAW data than usual, which can change the gradients at elements other than Bi by about a tenth.", "Spin–orbit coupling is left out, which can move the gradients at and beside Bi and Te. In our tests it moved some heavy elements' by next to nothing, and Bi's in Bi₂Se₃ by over half."], "caution": "Some of these results are doubtful; see the notes after them.", "values": {"sites": {"Y1": {"Vzz_1e21_V_per_m2": -1.72, "asymmetry": 0.01}, "Y2": {"Vzz_1e21_V_per_m2": -1.69, "asymmetry": 0.04}, "Bi": {"Vzz_1e21_V_per_m2": 1.61, "asymmetry": 0.33, "Vzz_axis": "towards a neighbouring Y", "isotope": "209Bi", "quadrupole_coupling_size_MHz": 16.5, "highest_NQR_line_MHz": 2.72}, "Te1": {"Vzz_1e21_V_per_m2": -1.42, "asymmetry": 0.43}, "Te2": {"Vzz_1e21_V_per_m2": 0.65, "asymmetry": 0.04}, "Te3": {"Vzz_1e21_V_per_m2": -1.21, "asymmetry": 0.51}}}, "structure": {"cell": {"a": 7.567, "b": 13.097, "c": 7.525, "beta": 109.57}, "sites": [["Y", "4i", 0.2501, 0, 0.7477], ["Y", "8j", 0.2498, 0.3336, 0.7485], ["Bi", "2a", 0, 0, 0], ["Te", "2d", 0, 0.5, 0.5], ["Te", "4g", 0, 0.3332, 0], ["Te", "4h", 0, 0.1667, 0.5]], "relaxed_in": "r²SCAN+rVV10", "starting_structure": "a calculated one from the Alexandria database"}, "ground_state": {"method": "r²SCAN+rVV10", "program": "dft", "energy_above_hull_meV_per_atom": 25, "magnetic_order": "none"}, "notes_on_the_results": {"notes": ["At Bi, a coarser mesh of k-points changes the gradient by 12%.", "By Löwdin's projections, Bi's p orbital along the axis of Vzz holds 1.33 electrons, and the two across it 1.33 each on average. These counts move charge from anions to cations, so they compare only between sites with like neighbours, and to about 0.03 electron. In our tests an imbalance of under 0.2 electron followed the gradient poorly.", "At Y1, Y2, Te1, Te2 and Te3, a coarser mesh of k-points may change the gradient by up to a quarter, or by 0.04 × 10²¹ V/m² where it is small."]}, "run_times": {"this_property": ["r²SCAN+rVV10 single point with electric field gradients, 2 runs (12 atoms, 800 eV cutoff): 43 s (294 k-points) and 79 s (576 k-points) on 16 vCPUs (AMD EPYC).", "r²SCAN+rVV10 single point (12 atoms, 294 k-points): 22 s on 16 vCPUs (AMD EPYC).", "Together these used 38 vCPU-minutes."]}}